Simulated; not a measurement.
{"formula": "Co2Al3Si", "space_group": "Fd-3m", "property": "optical response and colour of a metal", "method": {"name": "r²SCAN", "program": "dft", "known_error": "In our tests on 21 metals, its reflectance near 633 nm missed the measured one by 4 percentage points in the median, but by 19 to 28 in copper, TiN and AuAl₂, and in an earlier test by 38 in VN."}, "notes": ["The spectrum is that of independent particles, without local fields or spin–orbit coupling. The free electrons' damping isn't calculated, but taken as 0.1 eV. The transitions between bands are smeared by 0.1 eV, and their lifetimes, which would smooth peaks and dips, are left out.", "A reflectance is a flat surface's at normal incidence, and the colour is that of its mirror reflection in daylight. They and ε are means over polarisations. The film is free-standing and has that mean ε, and the sunlight is AM1.5G. The sphere is far smaller than the wavelength, and a value for a range is a mean over photon energy. The dip is the lowest clear local minimum from 390 to 750 nm, and its place is only rough.", "The lowest plasmon is taken as the first energy at which ε₁ rises through zero with an ε₂ under 2, or under 5 if that zero is sharp. The strongest peak of energy loss can lie far higher. Over 8 eV ε₁ often grazes zero, so the plasmon can be many eV wide, and another zero could have counted. Its energy hasn't been tested against measurement."], "structure": {"origin_choice": 2, "cell": {"a": 10.618}, "sites": [["Co", "32e", 0.2161, 0.2161, 0.2161], ["Al", "48f", 0.4249, 0.125, 0.125], ["Si", "16c", 0, 0, 0]], "relaxed_in": "r²SCAN", "starting_structure": "a guess, made by putting other elements into another crystal's structure, and relaxing or resizing it with learned potentials"}, "values": {"unscreened_plasma_energy_of_free_electrons_eV": 2.05, "lowest_plasmon_eV": 20.34, "interband_onset_eV": null, "reflectance_percent": {"450 nm": 41, "550 nm": 48, "633 nm": 52, "650 nm": 52}, "permittivity_at_633_nm": {"ε1": 2.8, "ε2": 20}, "dip_in_reflectance": {"wavelength_nm": 420, "reflectance_percent": 40}, "interband_ε2": {"0.5 eV": 39, "0.75 eV": 65, "1 eV": 42, "1.25 eV": 37, "1.5 eV": 27, "2 eV": 20, "3 eV": 12, "5 eV": 15}, "colour_CIELAB": {"L*": 75, "a*": 0, "b*": 7, "C*": 7}, "sunlight_absorbed_by_an_opaque_piece_percent": 46, "daylight_through_a_10_nm_film_percent": 26, "absorption_of_a_small_sphere_in_water_um2_per_um3": {"400 to 700 nm": 14, "700 to 1350 nm": 4.7}, "mean_interband_ε2_from_800_to_2500_nm": 44}, "ground_state": {"method": "r²SCAN", "program": "dft", "energy_above_hull_meV_per_atom": 0, "magnetic_order": "none"}, "notes_on_the_results": {"notes": ["The mean ε₁ first rises through zero at 0.23 eV, but with an ε₂ of 65 that is too damped to count as a plasmon. The lowest zero that is sharp, or has little loss, is the plasmon at 20.34 eV.", "Up to 8 eV, the mean ε₂ of the transitions between bands has local peaks of 66 at 0.8 eV and 18 at 3.8 eV. It is already over 1 at 0.3 eV, the lowest energy that is looked at, so no onset is given. A clear window, in which it stays under 1 just above the plasmon, is looked for only where the plasmon lies under 5 eV.", "The absorption of a small sphere of it in water has no strong, clear peak between 0.5 and 5 eV, but rises to 37 μm² per μm³ by 5 eV. The sphere's plasmon needs ε₁ near −3.5 and a small ε₂."]}, "run_times": {"this_property": ["r²SCAN single point with independent-particle optics (24 atoms, 6×6×6 k-mesh, 135 empty bands): 18 min on 4 vCPUs (AMD EPYC)."]}}